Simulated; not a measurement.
{"formula": "Ti7Rh", "space_group": "Immm", "property": "electron–phonon coupling and superconductivity", "method": {"name": "An attempt at harmonic phonons and their coupling to the electrons by linear response in r²SCAN, without spin–orbit coupling, and then at the isotropic Eliashberg equations, with an assumed μ* of 0.13, the conventional value (arXiv:cond-mat/9604124), which we take at the phonons' root mean square energy", "program": "dft", "known_error": "In our tests on 39 superconductors it gave 0.3 to 5.5 times the measured transition temperature, and typically 1.3 times, on 20 its λ was typically 1.5 times the value inferred from experiment, and a few metals that hardly superconduct, or don't, got transitions of up to 12 K."}, "notes": ["The DFT code relaxed the crystal again in r²SCAN, where its volume is the same. Linear response gave its harmonic phonons and their coupling to the electrons, on a mesh that stands for a supercell 14 Å wide. The electrons' smearing of 0.4 eV, with which the phonons were calculated, can hide a weak charge-density wave. For the sums over the Fermi surface, the phonons and their coupling were interpolated onto a much denser mesh."], "caution": "Some of these results are doubtful; see the notes after them.", "values": {"electron_phonon_coupling_lambda": null, "superconducting_temperature_K": null}, "structure": {"cell": {"a": 3.091, "b": 4.525, "c": 18.902}, "sites": [["Ti", "2a", 0, 0, 0], ["Ti", "4i", 0, 0, 0.2644], ["Ti", "4j", 0.5, 0, 0.1312], ["Ti", "4j", 0.5, 0, 0.3894], ["Rh", "2c", 0.5, 0.5, 0]], "relaxed_in": "r²SCAN", "starting_structure": "a calculated one from the Alexandria database"}, "ground_state": {"method": "r²SCAN", "program": "dft", "energy_above_hull_meV_per_atom": 48, "magnetic_order": "antiferromagnetic"}, "notes_on_the_results": {"notes": ["No value is given. The ground state has moments, which a run in PBEsol didn't keep, and this calculation is of the crystal without them.", "The run's numbers follow all the same. They may be far off.", "Coupling: λ = 1.51, with 1.23 states per eV per atom at r²SCAN's Fermi level. The phonons that couple have a logarithmic mean of 12.7 meV and a root mean square of 16.5 meV, so λ⟨ω²⟩ = 410 meV². That product goes inversely as the mass of the atoms that move, so it weighs light atoms most, and compares the strength of scattering only between crystals of like masses. The highest phonon is 35.0 meV.", "Phonons under 11.9 meV give half of λ. By wavevector, the 25% of the zone that couples most strongly gives half. The three lowest of the 24 branches give 49%. By the atoms that move, Ti gives 1.36 and Rh gives 0.14.", "Transition: the isotropic Eliashberg equations give 16.3 K with an assumed repulsion of μ* = 0.13 at the phonons' root mean square energy, 18.5 K with 0.10 and 14.2 K with 0.16. McMillan's formula gives 15.4 K, and Allen and Dynes's 17.2 K.", "The anisotropic equations, which let the gap vary over the Fermi surface as it can in a clean crystal, and follow the density of states away from the Fermi level, give 17.4 K. At a quarter of that temperature, the middle 90% of the states at the Fermi level have gaps of 2.07 to 4.19 meV, a spread of 70% of their mean.", "The coupling makes the electrons 1 + λ = 2.51 times as heavy, and with that their heat capacity over the temperature is γ = 58.20 mJ/(mol K²) per formula unit. The bands alone give a plasma energy of E = 3.4 eV and a Fermi speed of v = 0.24 × 10⁶ m/s, in the mean over directions. Without defects, the London penetration depth is then ħc√(1 + λ)/E = 93 nm. Mitrović's fit gives a superconducting gap of Δ = 3.05 meV for the isotropic transition, and so a coherence length of ħv/(πΔ(1 + λ)) = 6.58 nm.", "With an eighth of the points on the mesh for the Fermi surface, λ comes out within 1%, and the transition 0.2 K lower. The full mesh's density of states is within 3% of the converged one. The phonons' own mesh wasn't refined. The phonons were calculated directly at none of the wavevectors that would double the primitive cell, so an instability there could be missed.", "Its λ is over 1.3, and one so large is often overstated. In our test, three compounds with one got about two to four times the λ that measurements give. Spin fluctuations are left out, and if they are strong here they would lower the transition, or remove it.", "The remaining notes are on the crystal's structure and ground state.", "Only some starts reach its moments, and DFT often gives such a metal moments that the real one lacks, so this one's may not be real."]}, "run_times": {"this_property": ["r²SCAN single point, 2 runs (8 atoms): 6 s (80 k-points) and 22 s (720 k-points) on 4 vCPUs (Intel Xeon).", "r²SCAN relaxation (8 atoms, 336 k-points, 6 steps): 20 s on 16 vCPUs (Intel Xeon).", "r²SCAN DFPT electron–phonon coupling with its ground state, Boltzmann resistivity and Eliashberg equations (8 atoms, 120 k-points, 15-point q-mesh, 3,240-point fine k- and q-mesh): 25 min on 60 vCPUs (Intel Xeon).", "Together these used 25 vCPU-hours."]}}